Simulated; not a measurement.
{"property": "adsorption energy", "adsorbate": "SiH2(NEt2)2", "adsorbate_name": "bis(diethylamino)silane", "adsorbate_formula": "C8H22N2Si", "surface": "bare Pt(111)", "series": ["Adsorption of the disubstituted silanes, SiH2X2, on bare Pt(111), changing the group X", "Adsorption of SiH2(NEt2)2 on the close-packed faces of bare metals, changing the metal"], "definition": "The energy of the slab with one adsorbate, less those of the relaxed clean slab and the free adsorbate, so that a negative one means binding. It has no zero-point, thermal or spin–orbit term.", "method": "Plane-wave PAW DFT, with a dipole correction and Gaussian smearing of 0.2 eV, extrapolated to none. r²SCAN+rVV10 relaxed the slabs at a cutoff of 570 eV with a shifted 2×2 mesh, and their energies are single points with a shifted 3×3 mesh. rev-vdW-DF2 and vdW-DF2 each relaxed the lowest structure and its references again, with no search of its own (so a looser form may be lower in it) and with the slab scaled to its own lattice, at 510 eV (570 for vdW-DF2). The free adsorbate is in a box, at Γ with 0.01 eV of smearing, relaxed from a conformer that the learned potential OrbMol chose. The DFT code's cutoffs are the middle of a smooth edge, and its single points have its search for lower electronic states. The slab's runs have no spin.", "slab": "The slab was cut from the bulk crystal, with 4 atomic layers. The lowest 2 are held at the bulk's places. Its pattern was then repeated in a wider cell. Its cell has 100 Pt, and one adsorbate on one side, which is 0.60 per nm².", "search": "The learned potential PET-MAD with D3 and another learned potential proposed poses from 240 starts and 48 further moves. DFT took a few steps in 17 trials, and went on to relax 9. The search was for the whole molecule, and didn't look for its reactions, whose products may lie much lower. Starts were put in contact, so a barrier may lie between the gas and a structure here.", "known_errors": "Against 16 measured energies of NH₃ and small organic molecules on Cu, Ag, Au and Pt, r²SCAN+rVV10 failed our check. It missed them by 0.22 eV on average (31% of their mean), always binding too strongly, and changes between like cases by 0.22 eV (42%). The other methods' errors in the energies were 11% in rev-vdW-DF2, 34% in vdW-DF2 and 55% in RPBE (4 cases). None of those adsorbates had Si. Against the RPA on its own structures, on Cu, Ru, Mo and TiN, r²SCAN+rVV10 bound molecules more strongly by 0.42 eV on average (44%, in 38 cases), and atoms and radicals by 0.45 eV (12%, in 17). rev-vdW-DF2 did so by 21% and 13%. In 70 random cases, two searches that were at least as thorough as this one differed by over 0.05 eV in five (by up to 1.2 eV, or about 50%), and in a sixth only one of them found a minimum with the molecule whole. So a lower structure is missed in a few per cent or more. In 25 cases, 1.3 to 2 times the area moved the energy by 0.02 eV on average (1%), and 0.19 at most. On ten metallic faces two more held layers moved CO's and O's energies by 0.06 eV on average (2%), and by 0.13 at most.", "notes": ["The energies here count from the unsheared slab, with the crystal's own stacking."], "adsorption_energy_eV": {"r²SCAN+rVV10": -1.69, "rev-vdW-DF2": -1.35, "vdW-DF2": -1.04}, "agreement": "The 3 functionals agree on the sign. They span 0.65 eV, or 38% of r²SCAN+rVV10's value.", "lower_product_from_another_start": {"about": "So in r²SCAN+rVV10 the whole adsorbate is at best metastable. The barrier to this wasn't calculated and may be high, and other products may lie lower.", "binding": "It is split into C8H20N2Si (bonded to the surface's Pt) and 2 × H (bonded to the surface's Pt). Within the adsorbate 2 Si–H bonds opened.", "energy_from_the_same_zero_eV": {"r²SCAN+rVV10": -4.91, "rev-vdW-DF2": -4.22, "vdW-DF2": -2.6}}, "log10_of_the_desorption_rate_per_s": {"about": "Only an estimate, which takes the binding energy for the barrier. Its prefactor of 1e16 per second is assumed, and could be off by two or three powers of ten. Each 0.1 eV of error in the energy is about another, and r²SCAN+rVV10 mostly binds too strongly, so the true rate is probably higher, and may lie outside the range. A reaction may come first.", "150 °C": {"r²SCAN+rVV10": -4, "range_over_the_functionals": [-4, 4]}, "300 °C": {"r²SCAN+rVV10": 1, "range_over_the_functionals": [1, 7]}}, "in_r²SCAN+rVV10": {"geometry": {"about": "A bond here is a distance within 0.4 Å of the sum of two covalent radii, or 0.3 Å with H.", "binding": "2 of its H are each bonded to 1 Pt of the surface.", "bonds_to_the_surface": {"adsorbate H (which had bonds to 1 C) to surface Pt": {"ang": [1.92, 1.92], "bond_index_ICOBI": [0.11, 0.11]}}, "height_of_its_lowest_C_over_the_outermost_Pt_ang": 3.01, "its_most_changed_bonds_free_and_adsorbed_ang": {"C–H": [[1.097, 1.177], [1.097, 1.177], [1.091, 1.097], [1.092, 1.096]], "C–N": [[1.457, 1.422], [1.455, 1.422], [1.455, 1.465], [1.458, 1.465]], "Si–N": [[1.711, 1.733], [1.713, 1.733]]}, "largest_move_in_the_slab_but_for_H_ang": {"Pt": 0.04}, "shortest_distance_to_its_periodic_images_ang": 5.81}, "parts_of_the_energy_eV": {"straining_the_slab": 0.02, "straining_the_adsorbate": 0.38, "between_its_periodic_images_without_the_slab": -0.01, "joining_the_two_in_those_shapes": -2.08}, "rVV10's_term_within_the_whole_eV": -0.96, "bader_charges_e": {"net_on_the_adsorbate's_atoms": 0.38, "at_its_closest_bonds_before_and_after": {"adsorbate H (which had bonds to 1 C)": [-0.03, -0.01], "surface Pt": [-0.05, -0.04]}}, "dipole_of_the_free_adsorbate_debye": 1.08, "work_function_clean_and_covered_eV": [5.82, 4.67], "d_band_centre_of_the_clean_site_from_the_fermi_level_eV": {"Pt": -2.37}, "structure": {"about": "In Å, from the slab's nearest atom, with z along the outward normal.", "cell_ang": [[13.878, 0.0, 0.0], [-6.939, 12.019, 0.0], [0.0, 0.0, 31.0]], "adsorbate": ["Si -0.36 -2.40 4.46", "H -0.06 -2.40 5.91", "H -1.80 -2.42 4.10", "C 2.60 -0.26 3.31", "C 1.54 -0.39 4.39", "N 0.25 -0.88 3.90", "C -0.46 -0.06 2.98", "C -0.54 1.41 3.33", "H 2.76 -1.20 2.78", "H 2.32 0.50 2.57", "H 3.56 0.05 3.75", "H 1.89 -1.10 5.16", "H 1.40 0.57 4.90", "H 0.04 -0.11 1.92", "H -1.45 -0.48 2.80", "H 0.43 1.91 3.27", "H -0.95 1.54 4.33", "H -1.20 1.91 2.61", "C 2.66 -4.45 3.30", "C 1.59 -4.36 4.38", "N 0.29 -3.91 3.89", "C -0.41 -4.75 2.98", "C -0.43 -6.23 3.33", "H 2.79 -3.50 2.79", "H 2.39 -5.20 2.54", "H 3.62 -4.75 3.73", "H 1.48 -5.33 4.88", "H 1.92 -3.65 5.15", "H -1.41 -4.37 2.83", "H 0.08 -4.68 1.91", "H 0.55 -6.69 3.26", "H -0.82 -6.38 4.34", "H -1.09 -6.74 2.62"], "nearest_atoms_of_the_slab": ["Pt 0.00 0.00 0.00", "Pt 0.00 -4.80 0.00", "Pt 2.79 -4.81 -0.05", "Pt 2.79 0.00 -0.05", "Pt -1.40 2.41 -0.04", "Pt -1.40 -7.22 -0.04", "Pt -2.80 0.00 -0.04", "Pt -2.80 -4.81 -0.04", "Pt 1.40 -2.40 -0.04", "Pt 4.17 -2.40 -0.03", "Pt -1.41 -2.40 -0.04", "Pt 1.39 2.42 -0.04", "Pt 1.39 -7.22 -0.04", "Pt 4.16 2.41 -0.03", "Pt 4.16 -7.21 -0.03"]}}, "as_the_other_functionals_relaxed_it": {"rev-vdW-DF2": {"lattice_longer_by_percent": 0.7, "binding": "Its H is near enough to the surface's Pt for a long or partial bond.", "distance_from_its_H_to_Pt_ang": 1.99}, "vdW-DF2": {"lattice_longer_by_percent": 4.9, "binding": "No atom of it is within bonding distance of the surface, and it has no ordinary hydrogen bond.", "distance_from_its_H_to_Pt_ang": 2.39}}, "orbital_levels_from_the_vacuum_eV": {"about": "An empty level within 1.2 eV of the vacuum is left out.", "r²SCAN+rVV10": {"free_adsorbate": {"highest_filled": -4.99}}}, "runs_below": "They are those on the slab with its adsorbate, and any that ran out of memory. The references' had like inputs, and are left out with their warnings. The first steps were stopped after six on purpose, which the DFT code can call a failure.", "run_times": ["relaxations with a learned potential, and not DFT (133 atoms): 60 s on one shared H100.", "search for poses with the learned potential PET-MAD-S 1.6.0 and D3 (133 atoms): 1,220 s on 16 vCPUs (Intel Xeon).", "run in the DFT code that needed more memory, 14 runs: 168 to 1,371 s each on 8 vCPUs (AMD EPYC, Intel Xeon).", "r²SCAN+rVV10 first steps from several poses in the DFT code, 5 runs (133 atoms): 1,466 to 3,634 s each on 16 vCPUs (AMD EPYC, Intel Xeon).", "r²SCAN+rVV10 relaxation, 9 runs (133 atoms): 113 to 3,888 s each on 16 vCPUs (AMD EPYC, Intel Xeon).", "r²SCAN+rVV10 single point, 2 runs (133 atoms): 380 to 913 s each on 32 vCPUs (AMD EPYC, Intel Xeon).", "rev-vdW-DF2 relaxation, 2 runs (133 atoms): 1,130 to 2,665 s each on 8 vCPUs (AMD EPYC, Intel Xeon).", "rev-vdW-DF2 single point, 2 runs (133 atoms): 188 to 198 s each on 32 vCPUs (AMD EPYC, Intel Xeon).", "vdW-DF2 relaxation, 2 runs (133 atoms): 885 to 1,080 s each on 16 vCPUs (AMD EPYC).", "vdW-DF2 single point, 2 runs (133 atoms): 238 to 342 s each on 32 vCPUs (AMD EPYC, Intel Xeon)."]}